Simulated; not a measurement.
{"formula": "LaVGe3", "space_group": "P6_3/mmc", "property": "magnetic ordering temperature, exchange couplings and magnons", "method": {"name": "r²SCAN linear response, with a classical Monte Carlo", "program": "The DFT code and UppASD 6.0.2"}, "notes": ["The spins are turned slightly, with all the electrons free to relax, and the energy is mapped on E = −Σ J e·e over pairs of unit vectors, so a positive J favours parallel spins.", "The Curie–Weiss temperature is much rougher than an ordering temperature, and can have the wrong sign where couplings compete.", "A coupling's neighbours are the number of such pairs that an atom of its first site has, on average.", "The remaining notes are on the crystal's structure and ground state.", "r²SCAN can give a metal moments that are too large, or that the real one lacks, and can choose the wrong order."], "caution": "Some of these results are doubtful; see the notes after them.", "structure": {"cell": {"a": 6.26, "c": 5.815}, "sites": [["La", "2c", "1/3", "2/3", 0.25], ["V", "2a", 0, 0, 0], ["Ge", "6h", 0.803, 0.606, 0.25]], "relaxed_in": "r²SCAN", "starting_structure": "a calculated one from the Materials Project"}, "values": {"neel_temperature_K": 650, "mean_field_temperature_K": 1040, "curie_weiss_temperature_K": -418, "model_keeps_the_order": true, "magnon_bandwidth_meV": 405, "fastest_magnon_speed_km_per_s": 130, "slowest_magnon_speed_km_per_s": 100, "mean_spins_with_what_they_induce_μB": {"V": 1.55}, "chief_couplings": [{"pair": "V–V", "distance_Å": 2.91, "neighbours": 2, "spins": "opposed", "J_meV": -93.2}, {"pair": "V–V", "distance_Å": 5.81, "neighbours": 2, "spins": "parallel", "J_meV": 3.7}, {"pair": "V–V", "distance_Å": 6.26, "neighbours": 6, "spins": "parallel", "J_meV": 11.4}, {"pair": "V–V", "distance_Å": 6.9, "neighbours": 12, "spins": "opposed", "J_meV": -0.7}]}, "measured": ["Measurements find no magnetic order, by magnetic measurements, on a polycrystal (Bie and Mar, Journal of Materials Chemistry, 2009)."], "ground_state": {"method": "r²SCAN", "program": "dft", "energy_above_hull_meV_per_atom": 0, "magnetic_order": "antiferromagnetic"}, "notes_on_the_results": {"notes": ["In this calculation it is a metal.", "All of one atom's couplings add up to: V +269 meV. In such a sum each counts as positive where it favours this order. The model fades them out between 12 and 24 Å, and each sum is of the faded ones, though the chief couplings are given whole. In the model, parallel spins lie 189 meV per spin above this order, with the structure held.", "In the model this order is stable against every small turn, so no spiral, canting or other order lies lower.", "The magnons are from linear spin-wave theory without anisotropy. The higher magnons would be broadened by the electrons' spin flips.", "The response is on a k-mesh of 576 points, with a smearing of 0.1 eV.", "A metal's distant couplings converge slowly. In our test on 142 metals of up to 16 atoms, by the force theorem, a k-mesh 1.5 times as fine, with the couplings faded out by 36 Å, changed the mean-field temperature by a median 1%. It changed those stiffnesses and magnon speeds that we would give as values by a median 3%, and one in ten by over 14%, and it reversed the order's stability against small turns in 9 of the metals."]}, "run_times": {"this_property": ["r²SCAN single point (10 atoms, 5×5×5 k-mesh, spin-polarised, light settings): 23 s on 4 vCPUs (Intel Xeon).", "r²SCAN single point with exchange couplings (10 atoms, 576 k-points, spin-polarised): 10 min on 8 vCPUs (Intel Xeon).", "UppASD, classical Heisenberg Monte Carlo temperature scan with the model's ground state and spin waves (2 spins and 586 couplings per cell, supercells of some thousands of spins): 4.1 min on 2 vCPUs (AMD EPYC).", "Together these used 92 vCPU-minutes."]}}